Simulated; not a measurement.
{"formula": "NbS2", "space_group": "Cmcm", "property": "a calculation that gave no result", "of": {"calculation": "magnetocrystalline anisotropy", "settings": {"functional": "r2SCAN", "self-consistent": false}}, "method": {"name": "magnetocrystalline anisotropy, for the crystal as relaxed in r²SCAN+rVV10", "program": "dft"}, "notes": ["The remaining notes are on the crystal's structure and ground state.", "A crystal with this formula and space group has been made, but this one began from another, predicted structure, and needn't have the same arrangement of atoms.", "The crystal's structure is within 0.1 Å of space group P6_3/mmc.", "r²SCAN+rVV10 can choose the wrong magnetic order, or give one to a crystal that really has none."], "caution": "The crystal's structure or ground state is in some doubt; see the notes after the results.", "structure": {"cell": {"a": 3.337, "b": 5.793, "c": 12.149}, "sites": [["Nb", "4c", 0, 0.0026, 0.25], ["S", "8f", 0, 0.3341, 0.1217]], "relaxed_in": "r²SCAN+rVV10", "starting_structure": "a calculated one from the Alexandria database"}, "ground_state": {"method": "r²SCAN+rVV10", "program": "dft", "energy_above_hull_meV_per_atom": 0, "magnetic_order": "antiferromagnetic", "kind_of_order_is_decided_in_this_method": false}, "notes_on_the_results": {"notes": ["The anisotropy is not settled, since the spins' response to spin–orbit coupling could not be solved in second variation. Self-consistent runs, which don't need that response, weren't made.", "The remaining notes are on the crystal's structure and ground state.", "The crystal's relaxation began in space group P6_3/mmc with 6 atoms in the primitive cell, and didn't keep that symmetry.", "The magnetic order is undecided, since the lowest states are too close to rank with confidence. DFT often gives a metal weak moments that the real one lacks, so this one's may not be real.", "Calculated moments can open a gap as narrow as this crystal's in one that is really a metal, as r²SCAN's do in TaSe₂, though a real gap may also be wider."]}, "run_times": {"this_calculation": ["r²SCAN single point with force-theorem magnetic anisotropy, stopped by an error (24 atoms, 108 k-points, spin-polarised): 85 s on 16 vCPUs (AMD EPYC).", "r²SCAN single point (24 atoms, 108 k-points, spin-polarised): 33 s on 16 vCPUs (AMD EPYC).", "pymatgen, Ewald sums of magnetic dipoles: 1 s on 4 vCPUs (AMD EPYC).", "Together these used 32 vCPU-minutes."]}}